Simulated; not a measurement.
{"formula": "BaLaPd2Ga2", "space_group": "P-3m1", "property": "plasma frequency and Fermi velocity", "method": {"name": "r²SCAN", "program": "The DFT code and BoltzTraP2 26.3.1", "known_error": "In our tests on 28 metals, its plasma frequencies missed the measured ones by 13% in the median and were mostly too high, most of all in the magnets Fe and FeSn, at 1.7 and 2.6 times the measured."}, "notes": ["BoltzTraP2 interpolated the bands from 415 irreducible k-points. The sums over the Fermi surface are at 300 K, without spin–orbit coupling. The plasma frequency is Drude's, unscreened. All electrons are taken to have one mean free path λ, which isn't calculated. Correlations that make electrons heavier are left out."], "structure": {"cell": {"a": 4.481, "c": 8.637}, "sites": [["Ba", "1a", 0, 0, 0], ["La", "1b", 0, 0, 0.5], ["Pd", "2d", "1/3", "2/3", 0.2842], ["Ga", "2d", "1/3", "2/3", 0.7246]], "relaxed_in": "r²SCAN", "starting_structure": "a calculated one from the Alexandria database"}, "values": {"plasma_frequency_eV": 4.13, "rms_fermi_velocity_1e5_m_per_s": 5.07, "resistivity_times_mean_free_path_1e-16_ohm_m2": 16.0, "lowest_plasma_frequency_eV": 3.15, "highest_plasma_frequency_eV": 4.54, "resistivity_times_mean_free_path_along_best_axis_1e-16_ohm_m2": 14.2, "resistivity_times_mean_free_path_along_worst_axis_1e-16_ohm_m2": 21.5}, "ground_state": {"method": "r²SCAN", "program": "dft", "energy_above_hull_meV_per_atom": 50, "magnetic_order": "none"}, "notes_on_the_results": {"notes": ["The plasma frequency is 4.54 eV in the ab plane and 3.15 along c, with a root mean square of 4.13. On their own k-mesh, these sums have 0.63 states per eV and atom at the Fermi level.", "The resistivity times λ is 14.2 × 10⁻¹⁶ Ω m² in the ab plane and 21.5 along c, with a harmonic mean of 16.0."]}, "run_times": {"this_property": ["r²SCAN single point with band energies, 2 runs (6 atoms, 375 k-points): 17 s (bands at 69 k-points) and 22 s (bands at 192 k-points) on 4 vCPUs (AMD EPYC).", "r²SCAN single point with band energies, 3 runs (6 atoms, 375 k-points): from 9 s (bands at 320 k-points) to 12 s (bands at 415 k-points) on 16 vCPUs (AMD EPYC), summing to 31 s.", "BoltzTraP2, band interpolation and Boltzmann transport, 3 runs (6 atoms, 5 bands): from 8 s (192 irreducible k-points) to 10 s (415 irreducible k-points) on 4 vCPUs (AMD EPYC), summing to 27 s.", "Together these used 13 vCPU-minutes."]}}